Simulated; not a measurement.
{"formula": "PbZr3O4F6", "space_group": "Fm-3m", "property": "refractive index and optical absorption", "method": {"name": "r²SCAN by independent particles, moved to HSE06's gap, without excitons, local fields, phonons or spin–orbit coupling", "program": "dft", "known_error": "In our tests on 54 crystals with direct gaps over 1.2 eV, it missed the refractive index measured below the gap by 3% on average, while Abbe numbers were about a quarter too high, and absorption near the edge was often only half the measured."}, "notes": ["If p, d or f levels of Pb form a band edge, spin–orbit coupling mixes them, which can brighten a weak or forbidden transition, though not one that parity forbids.", "The onsets share the error of HSE06's gap. In our tests on ten halides of Tl or Pb, HSE06 without spin–orbit coupling missed the measured gap by 0.3 eV on average, either way.", "In our tests on five halides of Tl or Pb, HSE06's gap with the coupling was 0.4 to 1.0 eV narrower than the measured one.", "The remaining notes are on the crystal's structure and ground state.", "The gap in r²SCAN is typically 20 to 30% too narrow, by our tests.", "With spin–orbit coupling a gap in r²SCAN is usually too narrow, so it needn't be nearer the real one than the gap without."], "caution": "Some of these results are doubtful; see the notes after them.", "structure": {"cell": {"a": 10.947}, "sites": [["Pb", "8c", 0.25, 0.25, 0.25], ["Zr", "24e", 0.2769, 0, 0], ["O", "32f", 0.3841, 0.3841, 0.3841], ["F", "48h", 0, 0.164, 0.164]], "relaxed_in": "r²SCAN", "starting_structure": "a calculated one from the Materials Project"}, "values": {"refractive_index_at_long_wavelengths": 1.96, "electronic_permittivity": 3.84, "refractive_index_at_589_nm": 1.99, "abbe_number": 41, "onset_of_direct_absorption_at_1_per_μm_eV": 5.0, "onset_above_band_gap_eV": 0.9, "onset_of_direct_absorption_at_10_per_μm_eV": 5.76, "direct_absorption_at_589_nm_per_μm": 0, "efficiency_of_an_ideal_solar_cell_0.5_μm_thick_by_direct_absorption_percent": 0.0}, "ground_state": {"method": "r²SCAN", "program": "dft", "energy_above_hull_meV_per_atom": 0, "magnetic_order": "none"}, "notes_on_the_results": {"notes": ["Every transition is moved up by 0.96 eV, which makes the least direct gap 4.88 eV, as in HSE06. The band gap in HSE06 is 4.10 eV, and without phonons nothing is absorbed between the two.", "The transition across r²SCAN's least direct gap, at Γ, is forbidden or nearly so: its Kane energy 2|p|²/m is under 0.01 eV. The first transition at that point whose mean Kane energy is 1 eV or more lies 1.49 eV higher.", "Up to 12 eV, the mean ε₂, smoothed by 0.1 eV, has peaks of 0.94 at 5.9 eV, 4.2 at 7.1 eV, 5.9 at 8.7 eV and 7.5 at 9.5 eV.", "Spin–orbit coupling, which is left out, narrows the least direct gap by 0.44 eV, and may move the onsets by as much."]}, "run_times": {"this_property": ["HSE06 single point with band energies (28 atoms, 16 k-points, bands at 2 k-points): 21 s on 16 vCPUs (AMD EPYC).", "r²SCAN single point with independent-particle optics (28 atoms, 4×4×4 k-mesh, 221 bands, k·p interpolation between the k-points): 48 s on 4 vCPUs (AMD EPYC).", "r²SCAN single point with independent-particle optics (28 atoms, 4×4×4 k-mesh, 1 k-point for the optics, 76 empty bands): 17 s on 4 vCPUs (AMD EPYC).", "Together these used 9.9 vCPU-minutes."]}}